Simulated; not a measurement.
{"formula": "In2WO4", "space_group": "P-3m1", "property": "orbital make-up of the electronic states", "method": {"name": "r²SCAN+U (U = 3 eV on W), with Löwdin's projections of the states", "program": "our DFT code", "known_error": "In our tests on eleven compounds of Cr to Ni, VASP's U, which acts on other orbitals than our DFT code's, gave the d states 1 to 9 points more of the valence edge, in one made the lowest empty state another band's, and moved the d states' centre up by up to 0.4 eV and the anion's p down by up to 0.6 in the five where those were compared, while another choice of orbitals often changes a share by 10 to 60% of itself."}, "notes": ["Our DFT code projects the states on free atoms' orbitals, made orthogonal by Löwdin's method, and our own script averages over energy, so counts and shares are approximate.", "A shell's centre is the mean energy of the middle 80% of its filled states, over all its element's atoms, and its marks are the means around their 10% and 90% points. Its count includes its share of the bonds, so a formally empty shell has one too.", "What a shell has below the lowest energy that is counted, as in the 2s bands of N, O and F, is left out, so its count can be short.", "Energies are from the valence-band top, and states are counted down to −12 eV, or −17 for In 5s. A shell may have gaps between its marks, so its centre is a mean and needn't be a level. Weight in a distant band can pull a mark far out, and the centre too.", "The U lowers the filled states of the shell that it acts on and raises the empty ones, so these figures depend on its size.", "The shares of the highest filled and the lowest empty state are means over any states that are degenerate with them. Those within 0.3 eV can differ, since a flatter band nearby can outweigh that state.", "The rest of the states lies in shells that aren't named, such as most elements' outer s, or in no orbital, as between the atoms. Most metals' empty p shells aren't projected on, so their neighbours' counts and shares take in part of that weight.", "These states are calculated without spin–orbit coupling, which would split In 5p and W 5d.", "The remaining notes are on the crystal's structure and ground state.", "In our tests on oxides, the gap in r²SCAN with a U missed measured ones by 0.5 eV on average, and was about as often too wide as too narrow."], "caution": "The crystal's structure or ground state is in some doubt; see the notes after the results.", "values": {"filled_shells": {"In 5s": {"electrons_per_atom": 1.7, "centre_eV": -2.17, "lower_mark_eV": -6.2, "upper_mark_eV": -0.4}, "In 5p": {"electrons_per_atom": 0.6, "centre_eV": -3.86, "lower_mark_eV": -6.1, "upper_mark_eV": -1.3}, "W 5d": {"electrons_per_atom": 3.2, "centre_eV": -5.38, "lower_mark_eV": -6.3, "upper_mark_eV": -3.7}, "O 2p": {"electrons_per_atom": 4.8, "centre_eV": -3.9, "lower_mark_eV": -5.9, "upper_mark_eV": -2.4}}, "shares_within_0.3_eV_of_the_valence_band_top_percent": {"In 5s": 61, "O 2p": 30, "In 5p": 3, "W 5d": 3, "the rest": 3}, "shares_within_0.3_eV_of_the_conduction_band_bottom_percent": {"In 5p": 72, "W 5d": 10, "O 2p": 7, "In 5s": 3, "the rest": 8}, "shares_of_the_highest_filled_state_percent": {"In 5s": 60, "O 2p": 34, "In 5p": 2, "the rest": 3}, "shares_of_the_lowest_empty_state_percent": {"In 5p": 75, "W 5d": 15, "O 2p": 5, "the rest": 4}}, "structure": {"cell": {"a": 6.162, "c": 8.229}, "sites": [["In", "1a", 0, 0, 0], ["In", "1b", 0, 0, 0.5], ["In", "2d", "1/3", "2/3", 0.1839], ["W", "2d", "1/3", "2/3", 0.6731], ["O", "2d", "1/3", "2/3", 0.454], ["O", "6i", 0.1766, 0.8234, 0.7461]], "relaxed_in": "r²SCAN+U (U = 3 eV on W)", "starting_structure": "a guess, made by putting other elements into another crystal's structure, and relaxing or resizing it with learned potentials"}, "ground_state": {"method": "r²SCAN+U", "program": "our DFT code", "energy_above_hull_meV_per_atom": 228, "magnetic_order": "none"}, "notes_on_the_results": {"notes": ["The remaining notes are on the crystal's structure and ground state.", "The lowest calculated mixture of competing phases rests on the fitted energy of W, with which that metal's compounds are usually off by 0.1 eV for each of its atoms, and seldom by over 0.3. Alloys and other metal-rich compounds of W are left out in r²SCAN+U, and one of them might lower the mixture."]}, "run_times": {"this_property": ["Our DFT code, r²SCAN+U single point with density of states (14 atoms, 75 k-points, 847-point k-mesh for the density of states): 18 s on 16 vCPUs (AMD EPYC)."]}}